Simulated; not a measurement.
{"property": "core-level binding energies and their shifts (XPS)", "surface": "hydroxylated monoclinic HfO₂(001), with 7.6 bridging OH per nm²", "species": "What this step leaves on the surface.", "step": "Co-reactant's ligand exchange, on hydroxylated monoclinic HfO₂(001), with 7.6 bridging OH per nm²: first Hf(NEtMe)₄ binds at O–H and loses NEtMe as HNEtMe; and in this step H₂O replaces the grafted group's NEtMe with OH, releasing HNEtMe", "equation": "O–Hf(NEtMe)₃* + H₂O → O–Hf(NEtMe)₂(OH)* + HNEtMe", "notation": "A star marks what is bound to the surface. The atoms before a grafted atom count the surface's hydrogens that its ligands have taken, and it may be bonded to more. NEtMe is ethylmethylamido.", "molecules": ["Hf(NEtMe)₄, tetrakis(ethylmethylamido)hafnium (TEMAH)", "H₂O, water", "HNEtMe, ethylmethylamine"], "structure_from": "r²SCAN+rVV10 in our DFT code relaxed it, after a search with a learned potential. In that functional the step's energy is -1.21 eV, where a negative one is downhill. That doesn't show that the step occurs, and the product may have lower forms.", "series": ["Core levels after a step on several surfaces: first Hf(NEtMe)₄ binds at X–H and loses NEtMe as HNEtMe; and in this step H₂O replaces the grafted group's NEtMe with OH, releasing HNEtMe, changing the surface", "Core levels after a step on hydroxylated monoclinic HfO₂(001), with 7.6 bridging OH per nm²: first M(NEtMe)₄ binds at O–H and loses NEtMe as HNEtMe; and in this step H₂O replaces the grafted group's NEtMe with OH, releasing HNEtMe, changing the central atom M", "Core levels after a step on hydroxylated monoclinic HfO₂(001), with 7.6 bridging OH per nm²: first HfL₄ binds at O–H and loses L as HL; and in this step H₂O replaces the grafted group's L with OH, releasing HL, changing the ligand L"], "slab": "The slab was cut from the bulk crystal, with 4 trilayers, of which the lowest is held. Water was split on it, at places that were sought with the learned potential PET-MAD and ranked in r²SCAN+rVV10. Its back has the same ending, which is held too. Here its cell has 73 O, 33 Hf, 32 H, 6 C and 2 N in all, on 1.06 nm², which makes 0.95 of the added species per nm².", "definition": "A binding energy is the energy that takes one electron out of that atom's core shell, with the other electrons relaxed and the nuclei held, as in the main line of an X-ray photoelectron spectrum (XPS). It counts from the clean face's vacuum level, with the substrate's own lines held where they are on the clean face, as spectra are aligned in practice. A measured spectrum counts from the sample's Fermi level, and so lies several eV lower, so it's the distances between the lines here, the substrate's included, that compare with one. A shift is this line less the other, so that a positive one is a higher binding energy. Its initial-state part is the change in the depth of the shell's Kohn–Sham level without a hole, and its final-state part is the rest, which is negative where the hole is better screened. Satellites, multiplets and vibrations are left out.", "method": "Plane-wave PAW DFT in VASP 6.6.1, in r²SCAN, HSE06 and PBEsol, all on that one structure, with a cutoff of 450 eV, real-space projectors, Gaussian smearing of 0.05 eV, the Γ point, and the Coulomb kernel cut off across the vacuum. The PAW files are O, Hf_sv_GW, H, C and N_GW. Each energy is the difference of two self-consistent total energies, with and without the hole (ΔSCF). The hole is spherical and has no spin, and the rest of the core is frozen. The runs have no spin. The electron leaves the slab. Our own classical correction turns the thin slab, with a hole in every cell, into a thick solid with one hole. It treats the hole as a charge in a layered dielectric (after Komsa and Pasquarello, Phys. Rev. Lett. 110, 095505, 2013), whose permittivity is the slab's own answer to a field in r²SCAN. With a hole the bands' fillings are held, with few or no empty bands, so VASP's warnings of too few bands and of their order are expected. The energy is minimised until a step gains under 3 meV, or for at most 16 steps (twice, if those still gain over 30), in PBEsol from the ground state's orbitals, and then in each other functional from the last one's. That aims at the state which grows out of the ground state, though where the hole pulls an empty level down, electrons can drift into it. Charges are Bader's, from critic2, and count the hole's own. They're only a rough guide to a shift, since a hole makes its atom's basin swell, and the border between two atoms of one element moves easily. So a species' gain of Bader electrons overstates what the hole draws from the slab, most of all where its atom is bonded to the surface. A bond here is a distance within about 0.4 Å of the sum of two covalent radii.", "scale": "The calculation gives only differences, so each functional is made to match one measured line of each element, which no shift depends on: Hf 4f7/2 at 14.2 eV from the Fermi level in hafnium (as given by the X-Ray Data Booklet), with HSE06 made to match r²SCAN on HfCl4 gas instead; O 1s at 539.9 eV in H2O gas (as given by Ozaki et al., 2016); N 1s at 405.52 eV in NH3 gas (as given by Jana and Herbert, 2023); C 1s at 290.84 eV in CH4 gas (as given by Wang and Chong, 2025). ", "known_errors": "Our lab check was on OH, water and small molecules on oxides, half of them on TiO₂. r²SCAN missed 14 measured shifts between two lines of one element in one sample by 0.30 eV on average, or 11% of their mean size (HSE06 by 0.31 eV and PBEsol by 0.29 eV), and by 1.1 at most, and had the right sign in 14 of the 14 of 0.2 eV or more. It missed 4 distances between lines of unlike elements by 0.34 eV on average, or 0.16% (HSE06 by 0.26 eV and PBEsol by 0.53 eV), and by 0.5 at most. That met our own marks. It had no case like this one, with such a species on this sort of substrate, so these values' errors may be larger. A transition metal's own line in a compound is less sure: r²SCAN missed 6 measured shifts of Ti, Cr, Fe and Co between gases by 0.45 eV on average, or 18% (HSE06 by 0.30 eV). The scale of Hf is set in a metallic crystal, and carries over to other materials less well. On such scales r²SCAN's binding energies of gases were off from measurements by -0.1 to +0.1 eV for Sn, -1.2 to -0.3 eV for Ti, -1.1 to -0.3 eV for Cr, +0.3 to +0.4 eV for Fe and +0.2 to +0.9 eV for Co (at most 0.3%), and no other element was tested. A distance between such a line and another element's has that error too, and shifts between like compounds should be surer. On the molecules by which we chose the PAW files, r²SCAN's shifts differed on average from those of all-electron PySCF, whose whole core relaxes, by 0.04 eV for Hf (2%; 3 molecules; 0.25 eV in the final-state part alone), 0.03 eV for O (2%; 8 molecules; 0.05 eV in the final-state part alone), 0.04 eV for N (1%; 8 molecules; 0.02 eV in the final-state part alone) and 0.05 eV for C (1%; 10 molecules; 0.03 eV in the final-state part alone). In tests on a few insulators and semiconductors, a line moved by 0.03 eV on average and 0.16 at most with the holes twice as far apart, at the same coverage (21 holes, in PBEsol); by 0.03 eV on average and 0.10 at most with a thicker slab (9 holes, in PBEsol); by 0.01 eV on average and 0.08 at most with a finer k-mesh (15 holes, in PBEsol); by 0.03 eV on average and 0.13 at most with a cutoff of 600 eV and exact projectors (9 holes, in r²SCAN). Between our thin slabs of one compound, the distance of the substrate's own lines from each other varies by up to about 0.4 eV (0.7 in SrTiO₃). No shift of a surface species from a free molecule was checked against measurements, and such a one also has the error of the face's vacuum level. The lines are for this coverage, and include the field of the species in the other cells. In three PBEsol tests outside metals, a quarter of the coverage moved a line by 0.14 to 0.37 eV, or 14 to 27% of the species' change to the vacuum level. A line also depends on its structure: bonds 0.02 Å shorter moved one molecule's Hf 4f by 0.22 eV.", "substrate": {"about": "Its own lines are of a hole on one atom near the clean slab's middle, which is only 5 Å under its outermost atoms, moved by their initial-state shifts to the mean of that element's atoms there.", "binding_energy_eV": {"Hf 4f7/2": {"r²SCAN": 21.39, "HSE06": 21.39, "PBEsol": 21.0}, "O 1s": {"r²SCAN": 535.3, "HSE06": 535.31, "PBEsol": 535.4}}, "standard_deviation_of_those_atoms'_levels_in_r²SCAN_eV": {"Hf": 0.03, "O": 0.16}, "electronic_permittivity_in_the_slab's_middle_in_r²SCAN": 4.3, "change_of_the_vacuum_level_from_the_clean_face's_in_r²SCAN_eV": -0.39}, "lines": [{"line": "Hf 4f7/2", "atom": "Hf1", "which_is": "Hf in C6H17HfN2O, bonded to 2 N and O, and to 3 O of the surface", "atoms_like_it_with_itself": 1, "bond_lengths_ang": {"N": [2.07, 2.07], "O": [2.09], "surface O": [2.17, 2.19, 2.21]}, "height_over_the_clean_face's_outermost_heavy_atom_ang": 1.1, "binding_energy_eV": {"r²SCAN": 20.82, "HSE06": 20.82, "PBEsol": 20.45}, "shifts": [{"from": "the substrate's own line", "eV": {"r²SCAN": -0.57, "HSE06": -0.56, "PBEsol": -0.55}, "initial-state_part_in_r²SCAN_eV": -0.68, "final-state_part_in_r²SCAN_eV": 0.11}, {"from": "free Hf(NEtMe)4's Hf bonded to 4 N", "eV": {"r²SCAN": 0.69, "HSE06": 0.7, "PBEsol": 0.59}, "initial-state_part_in_r²SCAN_eV": 1.41, "final-state_part_in_r²SCAN_eV": -0.72}], "in_r²SCAN": {"bader_charge_without_and_with_the_hole_e": [2.55, 2.61], "species'_gain_of_bader_electrons_with_the_hole": 0.31, "correction_for_the_hole's_images_already_included_eV": 3.51}}, {"line": "O 1s", "atom": "O2", "which_is": "O in C6H17HfN2O, bonded to H and Hf, and to Hf of the surface", "atoms_like_it_with_itself": 1, "bond_lengths_ang": {"H": [0.96], "Hf": [2.09], "surface Hf": [2.26]}, "height_over_the_clean_face's_outermost_heavy_atom_ang": 0.9, "binding_energy_eV": {"r²SCAN": 536.93, "HSE06": 536.93, "PBEsol": 536.9}, "shifts": [{"from": "the substrate's own line", "eV": {"r²SCAN": 1.63, "HSE06": 1.62, "PBEsol": 1.5}, "initial-state_part_in_r²SCAN_eV": 0.56, "final-state_part_in_r²SCAN_eV": 1.07}, {"from": "free H2O's O bonded to 2 H", "eV": {"r²SCAN": -2.97, "HSE06": -2.97, "PBEsol": -3.0}, "initial-state_part_in_r²SCAN_eV": 0.26, "final-state_part_in_r²SCAN_eV": -3.23}], "in_r²SCAN": {"bader_charge_without_and_with_the_hole_e": [-1.31, -0.82], "species'_gain_of_bader_electrons_with_the_hole": 0.19, "correction_for_the_hole's_images_already_included_eV": 3.39}}, {"line": "N 1s", "atom": "N3", "which_is": "N in C6H17HfN2O, bonded to 2 C and Hf", "atoms_like_it_with_itself": 2, "bond_lengths_ang": {"C": [1.45, 1.45], "Hf": [2.07]}, "height_over_the_clean_face's_outermost_heavy_atom_ang": 2.7, "binding_energy_eV": {"r²SCAN": 402.26, "HSE06": 402.32, "PBEsol": 402.42}, "shifts": [{"from": "free Hf(NEtMe)4's N bonded to 2 C and Hf", "eV": {"r²SCAN": -0.49, "HSE06": -0.49, "PBEsol": -0.52}, "initial-state_part_in_r²SCAN_eV": 0.29, "final-state_part_in_r²SCAN_eV": -0.78}], "in_r²SCAN": {"bader_charge_without_and_with_the_hole_e": [-1.29, -1.21], "species'_gain_of_bader_electrons_with_the_hole": 0.16, "range_of_the_like_atoms'_initial-state_shifts_from_this_one_eV": [0.0, 0.19], "correction_for_the_hole's_images_already_included_eV": 3.64}}, {"line": "C 1s", "atom": "C4", "which_is": "C in C6H17HfN2O, bonded to 2 H, N and C", "atoms_like_it_with_itself": 2, "bond_lengths_ang": {"H": [1.09, 1.1], "N": [1.45], "C": [1.53]}, "height_over_the_clean_face's_outermost_heavy_atom_ang": 2.8, "binding_energy_eV": {"r²SCAN": 290.33, "HSE06": 290.38, "PBEsol": 290.32}, "shifts": [{"from": "free Hf(NEtMe)4's C bonded to 2 H, N and C", "eV": {"r²SCAN": -0.48, "HSE06": -0.48, "PBEsol": -0.51}, "initial-state_part_in_r²SCAN_eV": 0.39, "final-state_part_in_r²SCAN_eV": -0.87}], "in_r²SCAN": {"bader_charge_without_and_with_the_hole_e": [0.43, -0.71], "species'_gain_of_bader_electrons_with_the_hole": 0.13, "range_of_the_like_atoms'_initial-state_shifts_from_this_one_eV": [0.0, 0.21], "correction_for_the_hole's_images_already_included_eV": 3.66}}, {"line": "C 1s", "atom": "C5", "which_is": "C in C6H17HfN2O, bonded to 3 H and N", "atoms_like_it_with_itself": 2, "bond_lengths_ang": {"H": [1.09, 1.1, 1.1], "N": [1.45]}, "height_over_the_clean_face's_outermost_heavy_atom_ang": 3.8, "binding_energy_eV": {"r²SCAN": 290.28, "HSE06": 290.3, "PBEsol": 290.23}, "shifts": [{"from": "free Hf(NEtMe)4's C bonded to 3 H and N (the mean of 4 such atoms, at 290.79 eV in r²SCAN, which lie from 290.73 to 290.92)", "eV": {"r²SCAN": -0.51, "HSE06": -0.51, "PBEsol": -0.53}, "initial-state_part_in_r²SCAN_eV": 0.17, "final-state_part_in_r²SCAN_eV": -0.68}], "in_r²SCAN": {"bader_charge_without_and_with_the_hole_e": [0.34, -0.78], "species'_gain_of_bader_electrons_with_the_hole": 0.14, "range_of_the_like_atoms'_initial-state_shifts_from_this_one_eV": [0.0, 0.22], "correction_for_the_hole's_images_already_included_eV": 3.8}}, {"line": "C 1s", "atom": "C6", "which_is": "C in C6H17HfN2O, bonded to 3 H and C", "atoms_like_it_with_itself": 2, "bond_lengths_ang": {"H": [1.09, 1.09, 1.09], "C": [1.53]}, "height_over_the_clean_face's_outermost_heavy_atom_ang": 2.6, "binding_energy_eV": {"r²SCAN": 289.54, "HSE06": 289.56, "PBEsol": 289.53}, "shifts": [{"from": "free Hf(NEtMe)4's C bonded to 3 H and C", "eV": {"r²SCAN": -0.56, "HSE06": -0.55, "PBEsol": -0.58}, "initial-state_part_in_r²SCAN_eV": 0.39, "final-state_part_in_r²SCAN_eV": -0.95}], "in_r²SCAN": {"bader_charge_without_and_with_the_hole_e": [-0.03, -1.12], "species'_gain_of_bader_electrons_with_the_hole": 0.1, "range_of_the_like_atoms'_initial-state_shifts_from_this_one_eV": [0.0, 0.22], "correction_for_the_hole's_images_already_included_eV": 3.63}}, {"line": "O 1s", "atom": "O7", "which_is": "surface O bonded to H and 2 Hf, and to Hf of the species", "atoms_like_it_with_itself": 1, "bond_lengths_ang": {"H": [0.96], "Hf": [2.21, 2.39], "species Hf": [2.19]}, "height_over_the_clean_face's_outermost_heavy_atom_ang": 0.2, "binding_energy_eV": {"r²SCAN": 537.34, "HSE06": 537.37, "PBEsol": 537.3}, "shifts": [{"from": "the substrate's own line", "eV": {"r²SCAN": 2.04, "HSE06": 2.06, "PBEsol": 1.89}, "initial-state_part_in_r²SCAN_eV": 1.1, "final-state_part_in_r²SCAN_eV": 0.94}], "in_r²SCAN": {"bader_charge_without_and_with_the_hole_e": [-1.37, -0.86], "correction_for_the_hole's_images_already_included_eV": 3.31}}, {"line": "Hf 4f7/2", "atom": "Hf8", "which_is": "surface Hf bonded to 6 O, and to O of the species", "atoms_like_it_with_itself": 1, "bond_lengths_ang": {"O": [2.01, 2.07, 2.14, 2.14, 2.16, 2.31], "species O": [2.26]}, "height_over_the_clean_face's_outermost_heavy_atom_ang": -1.1, "binding_energy_eV": {"r²SCAN": 21.3, "HSE06": 21.3, "PBEsol": 20.91}, "shifts": [{"from": "the substrate's own line", "eV": {"r²SCAN": -0.1, "HSE06": -0.09, "PBEsol": -0.1}, "initial-state_part_in_r²SCAN_eV": -0.24, "final-state_part_in_r²SCAN_eV": 0.14}], "in_r²SCAN": {"bader_charge_without_and_with_the_hole_e": [2.65, 2.8], "correction_for_the_hole's_images_already_included_eV": 3.19}}, {"line": "O 1s", "atom": "O9", "which_is": "surface O bonded to 2 Hf, and to Hf of the species", "atoms_like_it_with_itself": 1, "bond_lengths_ang": {"Hf": [2.03, 2.14], "species Hf": [2.17]}, "height_over_the_clean_face's_outermost_heavy_atom_ang": -0.7, "binding_energy_eV": {"r²SCAN": 534.79, "HSE06": 534.79, "PBEsol": 534.89}, "shifts": [{"from": "the substrate's own line", "eV": {"r²SCAN": -0.51, "HSE06": -0.52, "PBEsol": -0.51}, "initial-state_part_in_r²SCAN_eV": -0.55, "final-state_part_in_r²SCAN_eV": 0.04}], "in_r²SCAN": {"bader_charge_without_and_with_the_hole_e": [-1.32, -0.8], "correction_for_the_hole's_images_already_included_eV": 3.25}}, {"line": "O 1s", "atom": "O10", "which_is": "surface O bonded to 2 Hf, and to Hf of the species", "atoms_like_it_with_itself": 1, "bond_lengths_ang": {"Hf": [2.02, 2.1], "species Hf": [2.21]}, "height_over_the_clean_face's_outermost_heavy_atom_ang": -0.2, "binding_energy_eV": {"r²SCAN": 535.26, "HSE06": 535.28, "PBEsol": 535.35}, "shifts": [{"from": "the substrate's own line", "eV": {"r²SCAN": -0.04, "HSE06": -0.04, "PBEsol": -0.06}, "initial-state_part_in_r²SCAN_eV": -0.12, "final-state_part_in_r²SCAN_eV": 0.08}], "in_r²SCAN": {"bader_charge_without_and_with_the_hole_e": [-1.3, -0.79], "correction_for_the_hole's_images_already_included_eV": 3.26}}], "agreement_of_the_functionals": {"shifts_whose_sign_they_agree_on": 10, "shifts_whose_sign_they_disagree_on": 0, "other_shifts_within_0.1_eV_of_zero_in_one_or_more": 2, "their_mean_span": "0.05 eV, or 6% of the shifts' mean size"}, "clean_face's_top_atoms'_binding_energies_in_r²SCAN_eV": ["O bonded to H and 2 Hf, 0.0 Å deep: 536.45", "Hf bonded to 6 O, 1.2 Å deep: 21.38", "Hf bonded to 7 O, 1.5 Å deep: 21.54", "O bonded to 2 Hf, 0.3 Å deep: 534.67", "O bonded to 3 Hf, 1.7 Å deep: 535.20", "O bonded to 4 Hf, 2.8 Å deep: 535.68", "O bonded to H and 2 Hf, 0.7 Å deep: 536.60"], "structure": {"about": "In Å, with z along the outward normal. The atoms with lines are numbered, and the rest of the species and the slab's nearest atoms follow.", "cell_ang": [[10.179, 0.0, 0.0], [0.0, 10.368, 0.0], [0.0, 0.0, 26.0]], "atoms": ["Hf1 0.00 0.00 0.00", "O2 -1.72 1.15 -0.27", "N3 1.09 0.78 1.58", "C4 1.51 2.17 1.63", "C5 1.63 0.01 2.68", "C6 -0.32 -3.96 1.46", "O7 1.60 -1.13 -0.98", "Hf8 -2.57 0.37 -2.21", "O9 -0.80 -0.79 -1.86", "O10 1.04 1.37 -1.38", "C 2.99 2.40 1.31", "H 3.25 1.97 0.33", "H 3.64 1.92 2.04", "H 3.23 3.46 1.30", "H 1.30 2.59 2.63", "H 0.90 2.76 0.93", "H 2.72 -0.03 2.67", "H 1.27 -1.02 2.64", "H 1.33 0.43 3.65", "C -1.18 -2.92 0.74", "N -0.86 -1.54 1.07", "C -1.43 -1.18 2.36", "H -0.62 -4.97 1.17", "H -0.43 -3.88 2.54", "H 0.73 -3.83 1.19", "H -2.24 -3.13 0.95", "H -1.04 -3.06 -0.34", "H -1.04 -1.78 3.19", "H -2.53 -1.30 2.35", "H -1.21 -0.13 2.60", "H -2.45 1.16 0.36", "H 2.12 -1.83 -0.58", "O -4.16 1.35 -1.47", "Hf 2.47 0.35 -2.37", "Hf 0.32 -2.28 -2.64", "H 2.23 3.39 -0.72", "O -1.36 1.88 -2.94", "Hf 0.37 2.91 -2.64", "O -3.17 -1.10 -3.66", "H -2.96 -1.84 -0.60", "O -3.51 -1.22 -1.09", "O -3.66 1.43 -3.96", "H -2.81 3.27 -0.78", "H -0.19 5.08 -1.30", "O 1.18 -3.68 -1.44", "O 1.63 3.98 -1.19", "O 1.41 1.41 -3.96", "O -1.35 -3.39 -2.96", "O 1.89 -1.12 -3.65", "O 4.24 -0.65 -1.83", "O -0.41 -1.57 -4.56", "H 4.89 0.03 -1.47", "O -3.98 -3.79 -1.43", "O 3.65 1.91 -2.88", "O -0.81 4.51 -1.78"]}, "run_times": ["the ground state of a slab in VASP, in PBEsol and then r²SCAN and then HSE06, with its answer to a field (146 atoms): 1,901 s on 16 vCPUs (AMD EPYC).", "a core hole of a slab in VASP, in PBEsol and then r²SCAN and then HSE06, 10 runs (146 atoms): 1,325 to 2,377 s each on 16 vCPUs (AMD EPYC, Intel Xeon)."]}